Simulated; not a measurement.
{"formula": "NaAl(SO4)2", "space_group": "C2/m", "property": "orbital make-up of the electronic states", "method": {"name": "r²SCAN, with Löwdin's projections of the states", "program": "our DFT code", "known_error": "In our tests on 61 crystals, our DFT code and VASP agreed within 0.05 eV on a centre and 1 point on a share nine times in ten, but another choice of orbitals often changes a share by 10 to 60% of itself, and typically moves a centre by 0.1 eV, or by 0.3 for an early metal's d and 0.7 for a metal's p."}, "notes": ["Our DFT code projects the states on free atoms' orbitals, made orthogonal by Löwdin's method, and our own script averages over energy, so counts and shares are approximate.", "A shell's centre is the mean energy of the middle 80% of its filled states, over all its element's atoms, and its marks are the means around their 10% and 90% points. Its count includes its share of the bonds, so a formally empty shell has one too.", "What a shell has below the lowest energy that is counted, as in the 2s bands of N, O and F, is left out, so its count can be short.", "Energies are from the valence-band top, and states are counted down to −12 eV. A shell may have gaps between its marks, so its centre is a mean and needn't be a level. Weight in a distant band can pull a mark far out, and the centre too.", "The shares of the highest filled and the lowest empty state are means over any states that are degenerate with them. Those within 0.3 eV can differ, since a flatter band nearby can outweigh that state.", "The remaining notes are on the crystal's structure and ground state.", "The gap in r²SCAN is typically 20 to 30% too narrow, by our tests."], "caution": "Some of these results are doubtful; see the notes after them.", "values": {"filled_shells": {"Al 3p": {"electrons_per_atom": 0.8, "centre_eV": -7.13, "lower_mark_eV": -10.0, "upper_mark_eV": -3.1}, "S 3p": {"electrons_per_atom": 1.2, "centre_eV": -6.56, "lower_mark_eV": -8.2, "upper_mark_eV": -3.5}, "O 2p": {"electrons_per_atom": 4.9, "centre_eV": -3.2, "lower_mark_eV": -7.7, "upper_mark_eV": -0.7}}, "shares_within_0.3_eV_of_the_valence_band_top_percent": {"O 2p": 99, "the rest": 1}, "shares_within_0.3_eV_of_the_conduction_band_bottom_percent": {"O 2p": 6, "Al 3p": 1, "S 3p": 1, "the rest": 92}, "shares_of_the_highest_filled_state_percent": {"O 2p": 99, "the rest": 1}, "shares_of_the_lowest_empty_state_percent": {"O 2p": 4, "the rest": 95}}, "structure": {"cell": {"a": 7.861, "b": 5.042, "c": 7.035, "beta": 92.43}, "sites": [["Na", "2a", 0, 0, 0], ["Al", "2c", 0, 0, 0.5], ["S", "4i", 0.3612, 0, 0.7161], ["O", "4i", 0.2309, 0, 0.559], ["O", "4i", 0.2936, 0, 0.9029], ["O", "8j", 0.0295, 0.2605, 0.3073]], "relaxed_in": "r²SCAN", "starting_structure": "a calculated one from the Materials Project"}, "ground_state": {"method": "r²SCAN", "program": "our DFT code", "energy_above_hull_meV_per_atom": 0, "magnetic_order": "none"}, "notes_on_the_results": {"notes": ["The rest of the states lies in shells that aren't named, such as most elements' outer s, or in no orbital, as between the atoms. At the conduction-band bottom it is so large that the named shells are a poor description. Most metals' empty p shells aren't projected on, so their neighbours' counts and shares take in part of that weight.", "The remaining notes are on the crystal's structure and ground state.", "Learned potentials relaxed some other structures of this formula and put them higher, and DFT didn't calculate them, so one may still be lower."]}, "run_times": {"this_property": ["Our DFT code, r²SCAN single point with density of states (12 atoms, 144 k-points, 1,352-point k-mesh for the density of states): 18 s on 16 vCPUs (Intel Xeon)."]}}